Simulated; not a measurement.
{"formula": "Rb4ScNp3S8", "space_group": "R-3m", "property": "magnetic ground state among collinear orders", "method": {"name": "r²SCAN+rVV10", "program": "dft", "known_error": "On compounds of Ce, Yb and the actinides in our tests, it told rightly whether a magnet has a net moment or is an antiferromagnet in 29 of 41, and gave moments to 30 of 43 that have no magnetic order."}, "notes": ["The moments are spins alone, and a site's is that within a sphere whose radius is about 0.4 of its atom's shortest bond.", "A label such as S1 counts that element's sites, in the structure's order.", "The values with spin–orbit coupling rest on a further run, with no atom moved and the spins started along c. All the others leave it out. A small change in an actinide's spin doesn't show that the coupling matters little.", "A partly filled 5f shell has several states in r²SCAN, and a calculation can end in one that is up to 0.1 eV per atom above the lowest, with another gap and another ranking of the magnetic orders.", "The moments on neptunium are the spins alone, without the orbital moment, which opposes the spin and is usually as large or larger. The real moments on neptunium, and their order, may be quite different, or they may vanish.", "r²SCAN puts the filled 5f levels of neptunium too high and the empty ones too low, so the real gap may be much wider than r²SCAN's.", "The ground state's two gaps alone don't show whether spin–orbit coupling has inverted the bands.", "With spin–orbit coupling a gap in r²SCAN+rVV10 is usually too narrow, unless the bands are inverted, so it needn't be nearer the real one than the gap without."], "caution": "Some of these results are doubtful; see the notes after them.", "structure": {"cell": {"a": 8.183, "c": 22.739}, "sites": [["Rb", "3a", 0, 0, 0], ["Rb", "9e", 0.5, 0, 0], ["Sc", "3b", 0, 0, 0.5], ["Np", "9d", 0.5, 0, 0.5], ["S", "6c", 0, 0, 0.2328], ["S", "18h", 0.1583, 0.8417, 0.5637]], "relaxed_in": "r²SCAN+rVV10", "starting_structure": "a calculated one from the Alexandria database"}, "values": {"magnetic_order": "ferromagnetic", "kind_of_order_is_decided_in_this_method": false, "net_moment_μB_per_formula_unit": 12.0, "magnetisation_T": 0.32, "site_moments_μB": {"Sc": 0.06, "Np": 3.63, "S1": -0.05}, "with_spin_orbit": {"sizes_of_spin_moments_μB": {"Np": 3.48}, "net_spin_moment_μB_per_formula_unit": 11.63}, "without_it_on_the_same_k_points": {"sizes_of_spin_moments_μB": {"Np": 3.63}, "net_spin_moment_μB_per_formula_unit": 12.0}, "list_of_orders": null}, "ground_state": {"method": "r²SCAN+rVV10", "program": "dft", "energy_above_hull_meV_per_atom": 12}, "notes_on_the_results": {"notes": ["The magnetic order is undecided, since the lowest states are too close to rank with confidence. One of them has opposed spins and no net moment, and the values are for another.", "This is the lowest state found from six collinear starts. With the full k-points, and relaxed only where that promised a gain, the best other state lies within 0.1 meV per Np of it. The gap depends on the order: in r²SCAN+rVV10 and on the same k-points, another state, with opposed spins and no net moment, has a gap that is 0.12 eV wider.", "The runs that ranked the magnetic orders may have filled the f orbitals differently, so the energies of the first, rougher runs aren't listed.", "A run with spin–orbit coupling can settle in several states, so it was started both afresh and from the saved density of a run without the coupling. The start from the density gives the values with the coupling, since it ended 18 meV per Np atom below the fresh start, which had a gap of 0.06 eV. These starts can't rule out a still lower state. Each run that read the density was on the DFT code, and its time includes a repeat of the run that saved it."]}}